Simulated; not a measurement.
{"formula": "BaSr2Fe2N4", "space_group": "Immm", "property": "relaxed structure and formation energy", "method": {"name": "r²SCAN", "program": "dft", "known_error": "On compounds other than oxides and halides in our tests, it missed measured formation enthalpies by 0.06 eV per atom and volumes by 1.6% on average. Its competing phases and elements may have used one too. Put on one zero, their energies agreed within 0.13 meV per atom in nine of ten, but about one magnetic run in fifty ended in another state."}, "notes": ["A learned potential took the relaxation's first steps, and DFT finished it. No distortion of lower symmetry was looked for, except any that an order of spins or orbitals brings, so the crystal may be unstable against one.", "The hull is built from a list of measured and predicted phases of these elements, in the same method. Most of those were relaxed by a learned potential and then loosely by DFT, which in a few left the potential's cell as it was.", "In our tests the cohesive energies of 22 transition metals missed by 0.4 eV per atom on average, and a compound carries its elements' errors in proportion.", "A label such as N1 counts that element's sites, in the structure's order.", "Our list of phases has no other structure of this formula, so none was compared.", "Its gap is called direct or indirect in the zone of the magnetic cell, which is twice as large as the crystal's primitive cell and folds its bands.", "r²SCAN can choose the wrong magnetic order, or give one to a crystal that really has none."], "caution": "Some of these results are doubtful; see the notes after them.", "structure": {"cell": {"a": 5.189, "b": 5.687, "c": 11.424}, "sites": [["Ba", "2a", 0, 0, 0], ["Sr", "4j", 0.5, 0, 0.2174], ["Fe", "4i", 0, 0, 0.3971], ["N", "4h", 0, 0.238, 0.5], ["N", "4i", 0, 0, 0.2454]], "relaxed_in": "r²SCAN", "before_relaxation": {"source": "a calculated one, made by putting other elements into a structure from the Materials Project or the Crystallography Open Database and relaxing it with the learned potential PET-OMat", "space_group": "Immm", "cell": {"a": 5.224, "b": 5.663, "c": 11.45}, "sites": [["Ba", "2a", 0, 0, 0], ["Sr", "4j", 0.5, 0, 0.221], ["Fe", "4i", 0, 0, 0.3987], ["N", "4h", 0, 0.2393, 0.5], ["N", "4i", 0, 0, 0.2464]]}}, "values": {"formation_energy_eV_per_atom": -0.663, "energy_above_hull_meV_per_atom": 31, "cohesive_energy_eV_per_atom": 4.45, "band_gap_eV": 0.41, "gap_is_direct": false, "least_direct_gap_eV": 0.43, "density_g_per_cm3": 4.73, "volume_Å3_per_atom": 18.73, "magnetic_order": "antiferromagnetic", "kind_of_order_is_decided_in_this_method": true, "net_moment_μB_per_formula_unit": 0.0, "dimensions_of_bonding": 3, "is_polar": false, "nearest_neighbours_Å": {"Fe–N": 1.73, "Sr–N": 2.61, "Ba–N": 2.8}, "neighbours": {"Ba": "6 N (2 at 2.80 and 4 at 2.99 Å)", "Sr": "6 N (2 at 2.61, 2 at 2.88 and 2 at 2.90 Å)", "Fe": "3 N (1 at 1.73 and 2 at 1.79 Å) and 1 Fe at 2.35 Å [distorted FeN₃ trigonal plane]", "N1": "2 Fe at 1.79 Å (82° apart), 2 Sr at 2.90 Å and 2 Ba at 2.99 Å", "N2": "1 Fe at 1.73 Å, 4 Sr (2 at 2.61 and 2 at 2.88 Å) and 1 Ba at 2.80 Å"}, "shortest_distances_of_other_pairs_Å": {"Sr–Fe": 3.13, "Ba–Sr": 3.59, "Sr–Sr": 3.92}, "lowest_mixture_of_other_formulas": [{"formula": "Sr3Fe3N5", "space_group": "P-1", "share_of_atoms": 0.611, "formation_energy_eV_per_atom": -0.65, "structure_is_from": "the Materials Project"}, {"formula": "Ba3FeN3", "space_group": "P6_3/m", "share_of_atoms": 0.259, "formation_energy_eV_per_atom": -0.741, "structure_is_from": "the Materials Project"}, {"formula": "Sr3FeN3", "space_group": "P6_3/m", "share_of_atoms": 0.13, "formation_energy_eV_per_atom": -0.805, "structure_is_from": "the Materials Project"}], "energy_above_that_mixture_meV_per_atom": 31}, "notes_on_the_results": {"notes": ["In a separate calculation of its elastic constants at 0 K, a strain lowered the structure's energy, so it came out mechanically unstable. These values are for it undistorted.", "The formation energy is relative to bcc Ba, fcc Sr (ferromagnetic in r²SCAN, unlike the real metal; the moments lower it by about 8 meV per atom), ferromagnetic bcc Fe and N₂ molecules.", "The relaxed crystal is itself among the listed phases, one from our own calculations.", "Without a U, the gap in r²SCAN of a compound with moments on an open d shell can be several times too narrow."]}, "run_times": {"relaxation_and_ground_state": ["r²SCAN single point, 11 runs (9 atoms): from 6 s (48 k-points, spin-polarised) to 26 s (256 k-points, spin-polarised, light settings) on 4 vCPUs, summing to 2.9 min.", "r²SCAN single point, 17 runs (spin-polarised): from 7 s (18 atoms, 128 k-points, light settings) to 31 s (18 atoms, 300 k-points) on 16 vCPUs (AMD EPYC), summing to 3.5 min.", "r²SCAN relaxation, 8 runs (spin-polarised): from 9 s (9 atoms, 240 k-points, 6 steps) to 30 s (18 atoms, 128 k-points, 6 steps) on 16 vCPUs (AMD EPYC), summing to 2.2 min.", "r²SCAN single point with band energies, 2 runs (18 atoms, 128 k-points, spin-polarised): 12 s (bands at 15 k-points) and 35 s (bands at 118 k-points) on 16 vCPUs (AMD EPYC).", "Together these used 1.9 vCPU-hours."]}}